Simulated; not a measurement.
{"property": "migration barrier, by several methods", "host": "ZnSe", "host_structure": "zinc-blende", "defect": "interstitial Br", "charge": 1, "unpaired_electrons": 0, "definition": "The highest point of the lowest path that was found on which the guest can travel without end in at least one direction, counted from the defect's lowest form (a form is a relaxed local minimum), at a fixed charge and spin. As for diffusion in equilibrium, the path needn't pass through that form, though a guest that starts there has to get out of it first. The guest may take a host atom's site while that atom stays beside it (within 3.3 Å for the lowest form, unless the path has a lower one, and about 4.7 Å on the way, or 0.3 Å more in the larger cell). It leaves out the energy to form the defect, and any trapping at others. That path is r²SCAN's, for travel in all three dimensions. A rough first look in r²SCAN tried the charges +1 and −1. This one was taken as the lowest of those over part of the gap. It needn't be the stable one at a given Fermi level.", "in_every_method": "The structures are r²SCAN's, in fixed supercells on the host's r²SCAN lattice, and the other methods' values are at those. A method shares the doubts of those that it builds on. There is no zero-point, thermal or spin–orbit term, and the two functionals have no added dispersion term. The values are for supercells with no spin polarisation, and a state with opposite moments on two parts of the defect can be lower. A charged cell has a uniform background, and no correction, which would nearly cancel in a barrier.", "check_against_measurements": "Only the two functionals were set against measurements of anything like this defect. The search can miss a lower form or path, which no later method would mend, and a measured barrier can include trapping or be along a harder direction.", "methods": [{"method": "r²SCAN", "program": "dft", "how": "Plane-wave PAW DFT, on the host's r²SCAN lattice, with the supercell fixed and all atoms free. Forms were relaxed from many starts and joined by climbing-image elastic bands, in r²SCAN at 420 eV, in 64 sites with 2×2×2 k-points. The search then went on from its low forms and hops in 128 sites with one mean-value k-point. In all it took 97 relaxations and 59 bands in r²SCAN. r²SCAN's barrier is from single points on the deciding structures, at 520 eV with 2×2×2 k-points. Those runs were made earlier, and aren't among the times below.", "known_error": "It missed 10 loosely measured barriers of interstitials, most in nitrides, by 0.43 eV on average (at worst 1.15 too low).", "barrier_eV": 0.66}, {"method": "HSE06", "program": "dft", "how": "r²SCAN's value, plus the change from r²SCAN to HSE06 in self-consistent single points, in 64 sites at 520 eV with 2×2×2 k-points.", "known_error": "With its own structures it did about as well as r²SCAN on those.", "barrier_eV": 0.68}, {"method": "RPA+ on r²SCAN's orbitals", "program": "dft", "how": "r²SCAN's value, plus the change from r²SCAN to exact exchange with random-phase correlation and a local short-range correction, evaluated once on r²SCAN's orbitals. That is for the whole cell of 64 sites at 500 eV, without the cores' correlation, at the one k-point (½, ½, 0).", "known_error": "It wasn't checked on this sort of defect, and was no nearer than r²SCAN to other guests' measured barriers. Another k-point moved its change by up to 0.24 eV in a test with a small gap, and by 0.03 or less in four others.", "barrier_eV": 0.67, "each_run_with_its_scf": ["30.0 minutes on 32 vCPUs, with 25 GiB", "32.7 minutes on 32 vCPUs, with 25 GiB"]}, {"method": "RPA+ on HSE06's orbitals", "program": "dft", "how": "HSE06's value, plus the change from HSE06 to exact exchange with random-phase correlation and a local short-range correction, evaluated once on HSE06's orbitals. That is for the whole cell of 64 sites at 500 eV, without the cores' correlation, at the one k-point (½, ½, 0).", "known_error": "It wasn't checked on this sort of defect, and was no nearer than r²SCAN to other guests' measured barriers. Other k-points moved its change by up to 0.05 eV in five hops in Si and Ge.", "barrier_eV": 0.68, "each_run_with_its_scf": ["33.9 minutes on 32 vCPUs, with 33 GiB", "42.3 minutes on 32 vCPUs, with 33 GiB"]}, {"method": "CCSD(T) embedded in RPA+", "program": "dft", "how": "The value in RPA+ on HSE06's orbitals, plus the change when coupled cluster with singles, doubles and perturbative triples replaces it for 82 electrons on and around 1 Br, 2 Se and 4 Zn, in the same cell and at the same k-point. It keeps about 8 to 11 virtual natural orbitals for each occupied one, with an MP2 correction for more. The rest of the crystal stays in RPA+.", "known_error": "It wasn't checked on this sort of defect, and was no nearer than r²SCAN to other guests' measured barriers. A larger region or more virtual orbitals moved it by up to 0.03 eV in five simple closed-shell hops.", "barrier_eV": 0.68, "each_run_with_its_scf_and_rpa": ["178.2 minutes on 60 vCPUs, with 52 GiB", "152.8 minutes on 60 vCPUs, with 52 GiB"]}], "warnings_in_those_runs": {"correlation_precision": "With these settings, the correlated method runs partly below double precision."}, "structures": {"about": "r²SCAN's places in the smaller cell, in Å, of the atoms near the change, at the minimum and then at the saddle, where like atoms are paired by nearness. The saddle needn't lie beside the minimum, so the arrows needn't show a single hop, and an atom's periodic image may be nearer to the guest than the place that is shown. A star marks CCSD(T)'s region.", "unit_cell_ang": [[5.666, 0.0, 0.0], [0.0, 5.666, 0.0], [0.0, 0.0, 5.666]], "supercell_ang": [[0.0, -11.332, 0.0], [-11.332, 0.0, 0.0], [0.0, 0.0, -11.332]], "atoms": ["Br* 0.00 0.00 0.00 → -0.20 -0.06 -0.74", "Se* -1.98 0.05 1.99 → -0.52 0.26 1.51", "Zn* -1.91 2.35 1.91 → -2.18 1.91 2.14", "Se* -3.66 -0.12 3.66 → -3.39 0.22 3.41", "Zn* 1.04 -1.35 2.03 → 1.14 -1.40 2.23", "Zn* 1.21 1.84 -1.21 → 1.31 1.95 -1.35", "Zn* -2.02 -1.35 -1.03 → -2.21 -1.58 -1.35", "Zn -1.88 -1.36 4.88 → -1.91 -1.22 4.76", "Zn -4.88 -1.36 1.88 → -4.72 -1.17 1.91", "Se 2.47 0.21 -2.46 → 2.51 0.20 -2.53", "Se -0.46 -2.64 -2.38 → -0.47 -2.77 -2.53"]}, "run_times": ["r²SCAN single point, in the DFT code, 2 runs (65 atoms): 28 to 30 s each on 16 vCPUs (AMD EPYC).", "HSE06 single point, in the DFT code, 2 runs (65 atoms): 166 to 228 s each on 16 vCPUs (AMD EPYC).", "RPA+ single point on r²SCAN's orbitals, in the DFT code, 2 runs (65 atoms): 1,803 to 1,963 s each on 32 vCPUs (AMD EPYC).", "RPA+ single point on HSE06's orbitals, in the DFT code, 2 runs (65 atoms): 2,034 to 2,542 s each on 32 vCPUs (AMD EPYC).", "CCSD(T) within RPA+ single point on HSE06's orbitals, in the DFT code, 2 runs (65 atoms): 9,172 to 10,691 s each on 60 vCPUs (Intel Xeon)."]}